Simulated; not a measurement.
{"formula": "LiZn13", "space_group": "Fm-3c", "property": "relaxed structure and formation energy", "method": {"name": "r²SCAN", "program": "dft", "known_error": "On alloys and other crystals with few anions or none in our tests, it missed measured formation enthalpies by 0.05 eV per atom and volumes by 1.5% on average. Its competing phases and elements may have used any of our builds. Put on one zero, their energies agreed within 0.13 meV per atom in nine of ten, but about one magnetic run in fifty ended in another state."}, "notes": ["A learned potential took the relaxation's first steps, and DFT finished it. No distortion of lower symmetry was looked for, except any that an order of spins or orbitals brings, so the crystal may be unstable against one.", "The hull is built from a list of measured and predicted phases of these elements, in the same method. Most of those were relaxed by a learned potential and then loosely by DFT, which in a few left the potential's cell as it was.", "The states at the Fermi level are averaged over about 0.1 eV.", "A label such as Zn1 counts that element's sites, in the structure's order.", "The formation energy is relative to bcc Li and hcp Zn.", "Our list of phases has no other structure of this formula, so none was compared."], "values": {"formation_energy_eV_per_atom": -0.066, "energy_above_hull_meV_per_atom": 0, "cohesive_energy_eV_per_atom": 1.55, "band_gap_eV": 0.0, "states_at_fermi_level_per_eV_per_atom": 0.1, "unenhanced_sommerfeld_coefficient_mJ_per_K2_per_mol_of_atoms": 0.24, "density_g_per_cm3": 6.54, "volume_Å3_per_atom": 15.54, "magnetic_order": "none", "dimensions_of_bonding": 3, "is_polar": false, "nearest_neighbours_Å": {"Zn–Zn": 2.52, "Li–Zn": 3.49}, "neighbours": {"Li": "24 Zn at 3.49 Å", "Zn1": "12 Zn at 2.60 Å [icosahedron]", "Zn2": "10 Zn at 2.52 to 2.87 Å"}, "lowest_mixture_of_other_formulas": [{"formula": "Zn", "share_of_atoms": 0.536}, {"formula": "Li2Zn11", "space_group": "Pm-3", "share_of_atoms": 0.464, "formation_energy_eV_per_atom": -0.131, "structure_is_by_analogy": true}], "energy_above_that_mixture_meV_per_atom": -5}, "structure": {"cell": {"a": 12.029}, "sites": [["Li", "8a", 0.25, 0.25, 0.25], ["Zn", "8b", 0, 0, 0], ["Zn", "96i", 0, 0.1193, 0.1807]], "relaxed_in": "r²SCAN", "before_relaxation": {"source": "a calculated one from the Materials Project", "space_group": "Fm-3c", "cell": {"a": 12.032}, "sites": [["Li", "8a", 0.25, 0.25, 0.25], ["Zn", "8b", 0, 0, 0], ["Zn", "96i", 0, 0.1194, 0.1807]]}}, "notes_on_the_results": {"notes": ["The relaxed crystal is itself among the listed phases, one from the Materials Project, and the Materials Project or the COD lists a sample in its space group.", "No lower state came from starting with parallel spins."]}, "run_times": {"relaxation_and_ground_state": ["r²SCAN single point, 4 runs (28 atoms): from 11 s (4×4×4 k-mesh, light settings) to 18 s (4×4×4 k-mesh, spin-polarised, light settings) on 4 vCPUs (AMD EPYC), summing to 60 s.", "r²SCAN relaxation, 2 runs (28 atoms): 10 s (6×6×6 k-mesh, 2 steps) and 11 s (5×5×5 k-mesh, 5 steps) on 16 vCPUs (AMD EPYC).", "r²SCAN single point with band energies (28 atoms, 5×5×5 k-mesh, bands at 29 k-points): 13 s on 16 vCPUs (AMD EPYC).", "Together these used 13 vCPU-minutes."]}}